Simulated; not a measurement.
{"formula": "La4Cu6MnS10", "space_group": "P-1", "property": "relaxed structure and ground state", "method": {"name": "PBE0", "program": "dft", "in_general": "The crystal is relaxed with density functional theory in a plane-wave PAW code, using PBE0, a hybrid functional with a quarter of exact exchange, with spin. DFT starts from a learned potential's guess (PET-MAD or PET-OMat) where that lies near the starting structure, and from the starting structure too where the guess goes far. A few collinear magnetic orders are tried wherever a moment survives, and the relaxation keeps the starting symmetry unless such an order lowers it. All this is at 0 K, for perfectly ordered crystals, without zero-point energy, spin–orbit coupling, a Hubbard U or long-range dispersion forces. Here r²SCAN relaxes each crystal first and searches its magnetic orders. PBE0 then relaxes it again on a coarser k-mesh, and its energy is corrected to the usual mesh by the change that r²SCAN shows between the two. In HSE06, where we tested it, that leaves an error of about 2 meV per atom in an insulator, and up to 20 in a metal. Where both functionals give a crystal no moments and a gap of over 0.15 eV, and r²SCAN shows that the coarser mesh displaces its structure, that is corrected in the same way."}, "values": {"volume_Å3_per_atom": 19.48, "density_g_per_cm3": 5.33, "formation_energy_eV_per_atom": -1.464, "band_gap_eV": 3.24, "least_direct_gap_eV": 3.24, "magnetic_order": "antiferromagnetic", "net_spin_moment_μB_per_formula_unit": 0.0, "largest_atomic_spin_moment_μB": 4.44}, "structure": {"cell": {"a": 6.642, "b": 7.309, "c": 8.804, "alpha": 83.51, "beta": 74.52, "gamma": 89.93}, "sites": [["La", "2i", 0.2218, 0.4267, 0.6722], ["La", "2i", 0.4393, 0.0902, 0.2532], ["Cu", "2i", 0.0622, 0.8387, 0.5528], ["Cu", "2i", 0.1627, 0.4007, 0.0728], ["Cu", "2i", 0.2816, 0.7001, 0.1571], ["Mn", "1a", 0, 0, 0], ["S", "2i", 0.0311, 0.9127, 0.2827], ["S", "2i", 0.1793, 0.4068, 0.3333], ["S", "2i", 0.1871, 0.6917, 0.9157], ["S", "2i", 0.3682, 0.2011, 0.9247], ["S", "2i", 0.4157, 0.7695, 0.4989]], "relaxed_in": "PBE0", "starting_structure": "a measured one from the Crystallography Open Database", "before_relaxation": {"space_group": "P-1", "cell": {"a": 6.608, "b": 7.325, "c": 8.784, "alpha": 83.46, "beta": 74.4, "gamma": 90}, "sites": [["La", "2i", 0.2226, 0.4264, 0.6741], ["La", "2i", 0.4391, 0.0902, 0.2543], ["Cu", "2i", 0.0617, 0.8378, 0.5549], ["Cu", "2i", 0.1653, 0.4006, 0.0739], ["Cu", "2i", 0.2822, 0.6996, 0.1607], ["Mn", "1a", 0, 0, 0], ["S", "2i", 0.028, 0.9134, 0.2838], ["S", "2i", 0.182, 0.4085, 0.3344], ["S", "2i", 0.1878, 0.6903, 0.9166], ["S", "2i", 0.3669, 0.199, 0.9267], ["S", "2i", 0.4161, 0.7692, 0.4976]]}}, "measured": ["Measured at an unlisted temperature: a = 6.608 Å, b = 7.325 Å, c = 8.784 Å, α = 83.46°, β = 74.40° and γ = 90.00° (Ijjaali et al., Journal of Solid State Chemistry 172, 127, 2003; COD 1531571). The relaxed volume is 0.6% larger. In the measured cell, the relaxed fractional coordinates put every atom within 0.04 Å of its measured place."], "notes_on_the_results": {"notes": ["Relaxed La₄Cu₆MnS₁₀: space group P-1, 21 atoms in the primitive cell, 19.48 Å³ per atom, 5.33 g/cm³", "Neighbours: La1 has 7 S at 2.89 to 3.09 Å and 4 Cu at 3.28 to 3.43 Å [1 more S at 3.91 Å]. La2 has 7 S at 2.88 to 3.07 Å and 4 Cu at 3.31 to 3.46 Å. Cu1 has 4 S at 2.34 to 2.44 Å, 1 Cu at 2.65 Å and 3 La (1 at 3.34, 1 at 3.38 and 1 at 3.46 Å) [CuS₄ tetrahedron, angles 100 to 117°]. Cu2 has 4 S at 2.27 to 2.39 Å, 1 Cu at 2.58 Å, 3 La (1 at 3.28 and 2 at 3.43 Å) and 1 Mn at 3.31 Å [CuS₄ tetrahedron, angles 100 to 118°; 1 more Cu at 3.08 Å]. Cu3 has 4 S at 2.33 to 2.48 Å, 1 Cu at 2.58 Å, 1 Mn at 3.30 Å and 2 La at 3.31 and 3.36 Å [CuS₄ tetrahedron, angles 100 to 120°]. Mn has 6 S (2 at 2.56, 2 at 2.66 and 2 at 2.74 Å) [MnS₆ octahedron, angles 87 to 93°]. S1 has 3 Cu (1 at 2.41, 1 at 2.43 and 1 at 2.44 Å), 1 Mn at 2.56 Å and 2 La at 2.93 and 2.94 Å. S2 has 3 Cu (1 at 2.33, 1 at 2.35 and 1 at 2.48 Å) and 3 La (1 at 2.92, 1 at 2.94 and 1 at 3.09 Å). S3 has 3 Cu (2 at 2.38 and 1 at 2.39 Å), 1 Mn at 2.66 Å and 2 La at 2.90 and 3.01 Å. S4 has 2 Cu at 2.27 and 2.33 Å (112° apart), 1 Mn at 2.74 Å and 3 La (1 at 2.88, 1 at 2.99 and 1 at 3.07 Å). S5 has 1 Cu at 2.34 Å and 4 La (2 at 2.89, 1 at 2.94 and 1 at 2.98 Å). The shortest La–Mn distance is 3.89 Å.", "Formation energy: −1.464 eV per atom, from double hcp La (space group P6_3/mmc), fcc Cu (space group Fm-3m), antiferromagnetic δ-Mn (space group Im-3m, not its usual form) and orthorhombic S₈ (space group Fddd).", "Magnetism: undecided, since PBE0 can't rank its best parallel and opposed orders. The results here are for the one that is antiferromagnetic, with no net moment. Spins are opposed in all of the Mn–Mn pairs at 6.64 Å and in none at 7.31 Å. The spins form alternating (101) layers, 5.9 Å apart. The moments within atomic spheres, whose radii are about 0.4 of each atom's shortest bond and so grow with it, are Mn ±4.44 μB. With these spins parallel, the net moment is 5.00 μB per formula unit, which counts the spin outside the spheres too. r²SCAN searched the magnetic orders from eight collinear starts, and its best with opposed spins was then relaxed in PBE0, as were parallel spins. In PBE0 it lies 0.2 meV per Mn below them, which is too little to rank them. The order that can't be ranked against this one has a net moment. In r²SCAN itself, the best order with opposed spins lies 2.5 meV per Mn below parallel spins.", "r²SCAN had relaxed the crystal to 19.37 Å³ per atom.", "Band gap (PBE0): 3.24 eV, direct. That is in the zone of the magnetic cell, which is twice as large as the crystal's primitive cell and folds its bands. On this structure r²SCAN's gap is 1.78 eV, and direct."]}, "run_times": {"this_calculation": ["The learned potential PET-OMat, first guess at the structure, which DFT may not use (21 atoms): 13 s on 4 vCPUs (AMD EPYC).", "r²SCAN single point, 18 runs (spin-polarised): from 6 s (21 atoms, 18 k-points, light settings) to 82 s (42 atoms, 60 k-points) on 16 vCPUs, summing to 7.0 min.", "r²SCAN single point, 2 runs (21 atoms, spin-polarised): 21 s (16 k-points, light settings) and 24 s (8 k-points) on 4 vCPUs.", "r²SCAN relaxation (21 atoms, 30 k-points, spin-polarised, 6 steps): 20 s on 16 vCPUs (AMD EPYC).", "PBE0 single point (42 atoms, 4 k-points, spin-polarised): 39 s on 32 vCPUs (Intel Xeon).", "PBE0 single point (21 atoms, 8 k-points, spin-polarised): 52 s on 16 vCPUs (AMD EPYC).", "PBEsol+U single point, 2 runs (spin-polarised): 11 s (21 atoms, 8 k-points) and 16 s (42 atoms, 4 k-points) on 4 vCPUs (AMD EPYC).", "PBE0 single point (42 atoms, 4 k-points, spin-polarised): 11 min on 32 vCPUs (AMD EPYC).", "PBE0 single point (21 atoms, 8 k-points, spin-polarised): 3.8 min on 16 vCPUs (AMD EPYC).", "PBE0 relaxation (42 atoms, 4 k-points, spin-polarised, 5 steps): 2.4 min on 32 vCPUs (Intel Xeon).", "PBE0 relaxation (21 atoms, 8 k-points, spin-polarised, 5 steps): 89 s on 16 vCPUs (AMD EPYC).", "r²SCAN single point with band energies, 2 runs (42 atoms, 60 k-points, spin-polarised): 72 s (bands at 7 k-points) and 2.3 min (bands at 82 k-points) on 16 vCPUs (AMD EPYC).", "PBE0 single point with band energies (42 atoms, 8 k-points, bands at 3 k-points, spin-polarised): 2.2 min on 32 vCPUs (AMD EPYC).", "Together these used 13 vCPU-hours."]}}